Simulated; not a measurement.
{"step": "CH3CH(CH3)OH* → CH3CH(CH3)O* + H*", "face": "TiN(100)", "about": "Part of a network of reactions for the thermal atomic layer deposition of TiN on itself. The slab was cut from the crystal at rev-vdW-DF2's lattice (a = 4.230 Å), and is 6.4 Å thick, with its lowest 50% of atoms held and N and Ti outermost. In rev-vdW-DF2 it had the lowest surface energy of 6 endings with the film's own formula, of 6 low-index faces that aren't polar, each in its smallest cell. In rev-vdW-DF2's tests of this slab with Cl, CO and an adatom, a finer k-mesh than the energies' moved an energy of adsorption by up to 0.03 eV (1.4%), a wider cell (where the site was the same) by 0.010 eV (0.5%), and more held layers by 0.12 eV (6.2%), where the percentages are of those energies' mean size. Its low work function can bring the program's warning of density in the vacuum, but 7.5 Å more vacuum moved the energies of NH₃, NH₂ and Br by under 0.001 eV (0.1% of their binding). Vibrations are taken on a rigid slab, so by the reduced mass the stretch of a bond to one of its N, other than H's, can be a quarter or more too low.", "method": "Plane-wave PAW DFT in our DFT code. rev-vdW-DF2 made the structures and vibrations, from starts that learned potentials proposed, and r²SCAN+rVV10, optB88-vdW and RPBE are single points on those structures. optB88-vdW is close kin to rev-vdW-DF2, so their agreement shows little, and RPBE has no dispersion, so it binds large fragments too weakly. A star marks what is adsorbed. Each fragment is alone in its cell on a clean face, where a film that grows is crowded and rough. Energies are electronic, with no zero-point energy unless they say so. The slab is Ti48N48, with its lowest 48 atoms held, in a cell of 1.07 nm² by 25 Å, with a dipole correction. Its k-mesh is 2×2 shifted for structures and 3×3 for energies, which are extrapolated from a Gaussian smearing of 0.2 eV. Each energy had a search for lower electronic states. rev-vdW-DF2's also tested for a magnet, and the other methods have spin only where it found one. Wavenumbers are with the slab held still, so by the reduced mass the stretch of a bond to one of its atoms is too low, by up to about half where that atom is much the lighter. Reactants and products are each at their lowest found, and apart, from runs that aren't among those timed here. Free molecules and solids were relaxed in rev-vdW-DF2 too, in cells and meshes of their own, and each method has one cutoff for them and the slab. Atoms count as bonded within 1.22 times the sum of their covalent radii plus 0.1 Å, and hollows of different stacking aren't told apart.", "search": "The learned potential PET-MAD began 18 scans and 40 guesses with the bonds half made, and refined the lowest, which it also tried at 24 other places. Another learned potential climbed from 32 copies of the lowest tops. DFT tried 2 of the lowest paths, and a lower one may exist. Moves between sites and conformers are taken to be faster than the step. One calculator jumped between all these structures, which is the likely cause of any warning on its trajectory's energy.", "known_errors": ["Against 15 barriers of small molecules on Ru, Rh, Ir and NiAl, derived from measurements (three are those of functionals that match molecular beams, one of them RPBE), the mean absolute error was 0.41 eV (46% of the mean size) in rev-vdW-DF2, 0.50 (55%) in r²SCAN+rVV10, 0.35 (39%) in optB88-vdW and 0.16 (18%) in RPBE. On average rev-vdW-DF2 put the 7 from the gas 0.56 eV (77%) too low, the 5 splittings on the surface 0.29 eV (31%) too low and the 3 recombinations 0.28 eV (22%) too high. In rev-vdW-DF2, 29 differences between them of over 0.2 eV (0.87 on average) were 58% off, and 86% had the right sign. So rev-vdW-DF2 missed our pass mark (0.2 eV and 25%, with differences under 50% off and 85% right in sign). RPBE met it. Trends between faces are barely tested. No measured case had a halogen, a precursor or a large ligand, or was on Mo or a silicide.", "A random 162 steps were searched again on PET-MAD alone, about three times as hard and from another seed. In rev-vdW-DF2 its top was over 0.1 eV lower (about 14% of a typical barrier) in 24, and that much higher in 11. Only 10 of the lower ones were converged saddles that lead to the products, and those were at most 0.5 eV lower.", "As a test of the program alone, VASP made r²SCAN+rVV10 single points on the same structures for 1099 steps of smaller fragments without spin. Its barriers differed from our DFT code's by a mean 0.004 eV (0.6% of their mean size), and by at most 0.03."], "outcome": "The top is a saddle that was converged on DFT's forces, with a negative curvature along its mode. DFT relaxations from its two sides gave the structures before and after it. Those could stop at 0.05 eV/Å, so either may be a shelf and no true minimum.", "top_above_the_reactants_eV": {"rev-vdW-DF2": 0.38, "r²SCAN+rVV10": 0.35, "optB88-vdW": 0.4, "RPBE": 0.48, "range": "0.13 eV, 32% of their mean size (0.05 eV without RPBE)"}, "top_above_the_free_molecule_eV": {"rev-vdW-DF2": -0.45, "r²SCAN+rVV10": -0.59, "optB88-vdW": -0.53, "RPBE": 0.4, "range": "0.99 eV, 201% of their mean size (0.14 eV without RPBE)", "signs": "differ, but only by RPBE's"}, "reaction_energy_eV": {"rev-vdW-DF2": -0.22, "r²SCAN+rVV10": -0.47, "optB88-vdW": -0.37, "RPBE": -0.25, "range": "0.25 eV, 76% of their mean size (0.25 eV without RPBE)", "signs": "agree"}, "rates": {"about": "By transition-state theory, at kT/h over the highest in free energy of the top and the two sides, with no tunnelling, diffusion or count of equivalent paths. Where two fragments meet, a constant is per site, and is to be multiplied by both coverages. The adsorbate's atoms vibrate harmonically on a rigid slab, with imaginary modes and those under 50 cm⁻¹ raised to that, which understates the entropy of what is loosely bound.", "°C": [200, 300, 400], "forward": {"rev-vdW-DF2_zero_point_change_to_the_top_eV": -0.16, "rev-vdW-DF2_prefactor_over_the_top_at_300_°C_per_s": "2.6e+12", "log10_rate_constant_per_s": {"rev-vdW-DF2": [10.1, 10.5, 10.9], "r²SCAN+rVV10": [10.4, 10.8, 11.0], "optB88-vdW": [9.9, 10.4, 10.7], "RPBE": [9.0, 9.6, 10.1], "range": [1.4, 1.2, 0.9], "range_without_RPBE": [0.5, 0.4, 0.3]}}, "backward": {"rev-vdW-DF2_zero_point_change_to_the_top_eV": 0.02, "rev-vdW-DF2_prefactor_over_the_top_at_300_°C_per_s": "4.9e+12", "log10_rate_constant_per_s": {"rev-vdW-DF2": [6.1, 7.3, 8.1], "r²SCAN+rVV10": [3.7, 5.3, 6.4], "optB88-vdW": [4.4, 5.8, 6.8], "RPBE": [4.7, 6.1, 7.1], "range": [2.4, 2.0, 1.7], "range_without_RPBE": [2.4, 2.0, 1.7]}}, "from_the_gas": {"about": "Of an ideal gas that is trapped at every collision, and then either leaves or takes this step, on 15 sites a nm².", "collisions_per_site_and_s_at_10_Pa": [10000.0, 9500.0, 8700.0], "log10_chance_per_collision": {"rev-vdW-DF2": [0.0, -0.1, -0.4], "r²SCAN+rVV10": [0.0, 0.0, 0.0], "optB88-vdW": [0.0, 0.0, -0.1], "RPBE": [-7.5, -6.9, -6.4], "range": [7.5, 6.9, 6.4], "range_without_RPBE": [0.0, 0.1, 0.4]}}}, "in_rev-vdW-DF2": {"apart": {"CH3CH(CH3)OH*": "O to 1 Ti", "CH3CH(CH3)O*": "O to 1 Ti", "H*": "H to 1 Ti"}, "along_the_path": {"before": {"eV_against_the_top_on_the_structures_mesh": -0.38, "parting_O11–H12_Å": 0.98, "bonded": "O to 1 Ti"}, "top": {"eV_against_the_top_on_the_structures_mesh": 0.0, "parting_O11–H12_Å": 1.3, "bonded": "O to 1 Ti; H to 1 N and 1 Ti"}, "after": {"eV_against_the_top_on_the_structures_mesh": -0.23, "parting_O11–H12_Å": 2.04, "bonded": "O to 1 Ti; H to 1 N"}}, "at_the_top": {"bonds_to_the_slab_Å": {"O11–Ti(s)": [2.12], "H12–N(s)": [1.25], "H12–Ti(s)": [2.1]}, "own_bonds_Å": {"C1–C5": 1.52, "C5–C7": 1.53, "C5–O11": 1.42}, "bader_charge_e": -0.17, "bader_charges_e": {"C1": 0.03, "C5": 0.54, "C7": 0.03, "O11": -1.14}, "work_function_eV": {"clean": 3.17, "with_it": 3.2}, "d_band_centre_of_the_bonded_atoms_when_clean_eV": 0.8, "largest_move_of_a_slab_atom_Å": 0.16, "wavenumbers_cm-1": "995i 35 57 62 152 200 208 232 289 395 469 535 818 887 911 949 1092 1111 1140 1168 1290 1319 1337 1355 1416 1421 1433 1446 1461 2729 2922 2937 2985 3005 3008 3014", "structure_Å": "C1 0.00 0.00 3.40; H2 0.95 -0.27 3.88; H3 -0.82 -0.14 4.12; H4 -0.17 -0.69 2.56; C5 0.06 1.44 2.90; H6 -0.91 1.67 2.40; C7 0.26 2.44 4.04; H8 1.21 2.23 4.56; H9 -0.56 2.37 4.77; H10 0.30 3.46 3.65; O11 1.12 1.58 1.97; H12 0.90 2.58 1.17; Ti(s) 1.18 0.89 -0.04; N(s) 0.74 3.13 0.06"}}, "notes": ["No barrier was sought between the gas and its adsorbed state."], "run_times": ["a search for a fragment's poses with the learned potential PET-MAD (108 atoms): 793 s on 16 vCPUs (Intel Xeon).", "a search for a step's saddles with the learned potential PET-MAD (108 atoms): 912 s on 16 vCPUs (Intel Xeon).", "rev-vdW-DF2 search for a saddle and its ends in our DFT code, with the learned potential PET-MAD choosing the steps (108 atoms): 1,283 s on 16 vCPUs (Intel Xeon).", "rev-vdW-DF2 relaxation of a slab in our DFT code (96 atoms): 72 s on 16 vCPUs (Intel Xeon).", "rev-vdW-DF2 single point on a slab in our DFT code, with a search for lower electronic states, 3 runs (96 to 108 atoms): 53 to 1,138 s each on 16 vCPUs (AMD EPYC, Intel Xeon).", "r²SCAN+rVV10 single point on a slab in our DFT code, with a search for lower electronic states, 2 runs (96 to 108 atoms): 141 to 358 s each on 16 vCPUs (AMD EPYC, Intel Xeon).", "optB88-vdW single point on a slab in our DFT code, with a search for lower electronic states, 2 runs (96 to 108 atoms): 53 to 103 s each on 16 vCPUs (AMD EPYC).", "RPBE single point on a slab in our DFT code, with a search for lower electronic states, 2 runs (96 to 108 atoms): 60 to 125 s each on 16 vCPUs (AMD EPYC, Intel Xeon).", "searches for saddles and their ends with a learned potential, and not DFT (108 atoms): 22 s on one shared H100.", "rev-vdW-DF2 force constants of an adsorbate by finite differences in our DFT code, 2 runs (108 atoms): 676 to 2,083 s each on 16 vCPUs (AMD EPYC, Intel Xeon)."]}